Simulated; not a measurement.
{"material": "Ag₃Sb on GaN(000-1)", "family": "contacts to nitride semiconductors", "design": {"semiconductor": "GaN", "face": "(000-1)", "contact": "Ag3Sb"}, "name": "Ag₃Sb on GaN(000-1)", "semiconductor": "GaN", "semiconductor_face": "(000-1)", "contact": "Ag3Sb", "contact_structure": "relaxed from COD 1510041", "contact_space_group": "Pmmn", "spin": "none, so any magnetic order is left out", "terminating_element": null, "segregated_element": null, "method": "Periodic cells of alternating semiconductor and contact, each with two interfaces and its own orientation of the contact, which takes the strain. The learned potential PET-MAD chose each cell's endings and arrangement. Our DFT code then relaxed all but the semiconductor's middle in r²SCAN (PAW, 480 eV). A barrier joins r²SCAN's Fermi level to the bulk's HSE06 band edges through the electrostatic potential in that middle, with spin–orbit coupling in the valence edge. It is the named face's, and the interface energy is the mean of that face's and the opposite one's. The interface energy is against the bulk semiconductor and the strained contact, whose strain energy is the learned potential's, at the chemical potentials given, which are in the middle of any range that is left free, and against the pure element for any added atoms. That with no reservoir has each cell at the potentials that favour it least, of those that the two crystals allow. A relaxation has settled once its forces are under 0.12 eV/Å and the next step promises under 0.03 eV, or once they are under 0.35 eV/Å and two steps have gained under 0.03 eV.", "check_against_measurements": {"summary": "This method failed its comparison with measurements on such contacts. Against published electron barriers of 13 contacts on GaN and AlN, it was 1.16 eV off (root mean square), though studies of n-type and p-type layers differ by more than that among themselves. Within one study, the difference between two contacts was 1.00 eV off, which is worse than the 0.42 eV of predicting none. AlGaN₂, BN, most compounds and interface energies are unchecked. That comparison came before the search was made to favour stoichiometric faces, and a rerun of most of its cases was still worse than predicting none. The calculated gaps of GaN and AlN are 3.15 and 5.61 eV, against a measured 3.43 (Liu et al., MRS Proceedings) and 6.02 (Physical Review B 82, 075208, 2010). So these values are this method's, and aren't known to be a real contact's.", "properties": {}}, "notes": ["on this polar face the barrier is rough, as the potential's slope in the semiconductor's middle is followed in a straight line to the face", "every interface is clean and at 0 K; the search lets the outer 3 to 4 Å of each crystal mix, which for a reactive metal can take up most or all of the contact, as that may be only 11 Å thick", "the search is short and can miss the lowest arrangement, and the barriers have no image lowering or band bending", "the k-mesh is shifted to leave out the zone's centre, so states at a band's very edge aren't sampled; a negative barrier means that the Fermi level lies in the band, and its size is rough", "VASP supplied the band edges' small steps from the k-mesh to the true extrema, and the spin–orbit shift", "in choosing the cells, any more or less N than a stoichiometric face has was priced at whichever end of the semiconductor's range of chemical potentials favours it least", "the search could add or remove outer atoms, so the element that meets the contact needn't be the one that usually ends this face"], "electron_barrier_eV": 2.15, "hole_barrier_eV": 1.01, "hse06_band_gap_eV": 3.15, "interface_energy_J_per_m2": 1.45, "interface_energy_with_no_reservoir_J_per_m2": 1.45, "values_are": "means over the cells", "cells_without_a_result": 0, "barrier_standard_error_eV": 0.33, "barrier_standard_error_is": "from these cells' scatter", "chemical_potentials_against_the_elements_eV": {"Ga": -0.65, "N": -0.65, "Ag": 0.04, "Sb": 0.04}, "cells": [{"contact_face": "(010)", "contact_strains_percent": [3.9, -2.1], "area_angstrom2": 52.8, "formula": "Ag30Ga54N54Sb12", "electron_barrier_eV": 1.81, "hole_barrier_eV": 1.34, "interface_energy_J_per_m2": 1.49, "rough_electron_barrier_at_the_opposite_face_eV": 0.6, "k_mesh": [6, 4, 1], "largest_force_eV_per_angstrom": 0.085, "relaxation_settled": true, "thickest_mixed_layer_angstrom": 0.0, "contact_atoms": 42, "contact_atoms_over_3.6_angstrom_from_the_semiconductors": 32, "structure_from_the_learned_potential": {"lattice_angstrom": [[4.783, 2.761, 0.0], [-4.783, 8.284, 0.0], [-2.57, -0.74, 40.244]], "species": ["Sb", "Sb", "Ag", "Ag", "Ag", "Ag", "Ag", "Ag", "Ag", "Sb", "Sb", "Ga", "Ga", "Ga", "Ga", "Ga", "N", "N", "N", "Ga", "N", "N", "N", "Ga", "Ga", "Ga", "Ga", "Ga", "Ga", "N", "N", "N", "N", "N", "N", "Ga", "Ga", "Ga", "Ga", "Ga", "Ga", "N", "N", "N", "N", "N", "N", "Ga", "Ga", "Ga", "Ga", "Ga", "Ga", "N", "N", "N", "N", "N", "N", "Ga", "Ga", "Ga", "Ga", "Ga", "Ga", "N", "N", "N", "N", "N", "N", "Ga", "Ga", "Ga", "Ga", "Ga", "Ga", "N", "N", "N", "N", "N", "N", "Ga", "Ga", "Ga", "Ga", "Ga", "Ga", "N", "N", "N", "N", "N", "N", "Ga", "Ga", "Ga", "Ga", "Ga", "Ga", "N", "N", "N", "N", "N", "N", "Ga", "Ga", "Ga", "Ga", "Ga", "Ga", "N", "N", "N", "N", "N", "N", "Sb", "Ag", "Sb", "Ag", "Ag", "Ag", "Ag", "Sb", "Ag", "Ag", "Sb", "Ag", "Ag", "Ag", "Ag", "Ag", "Ag", "Sb", "Sb", "Ag", "Ag", "Ag", "Ag", "Sb", "Sb", "Ag", "Ag", "Ag", "Ag", "Ag", "Ag"], "cartesian_positions_angstrom": [[0.496, 0.293, -16.101], [-1.866, 4.428, -15.865], [2.374, 4.128, -15.798], [-0.022, 8.245, -15.786], [-0.208, 5.391, -13.538], [-2.476, 6.843, -14.458], [-0.031, 2.728, -14.512], [2.518, 1.429, -14.29], [0.079, 0.053, -13.268], [2.244, 4.113, -12.969], [-0.095, 8.146, -12.969], [1.635, 2.786, -10.694], [-1.549, 8.3, -10.69], [1.536, 8.285, -10.649], [3.164, 5.463, -10.653], [0.019, 0.006, -10.71], [1.634, 0.939, -10.108], [-1.618, 6.421, -10.122], [-0.027, 3.665, -10.123], [-0.024, 5.504, -10.819], [1.566, 6.421, -10.1], [3.228, 3.664, -9.955], [0.009, 9.24, -9.956], [1.605, 0.924, -8.098], [-1.599, 6.434, -8.112], [-0.008, 3.677, -8.113], [1.584, 6.433, -8.1], [3.203, 3.674, -8.029], [0.004, 9.216, -8.029], [-0.007, 5.515, -7.496], [1.584, 2.761, -7.474], [-1.597, 8.271, -7.475], [0.023, 0.01, -7.433], [3.182, 5.531, -7.473], [1.602, 8.269, -7.473], [1.601, 8.278, -5.502], [-1.596, 8.278, -5.501], [3.188, 5.529, -5.502], [-0.0, 5.521, -5.514], [0.009, 0.004, -5.478], [1.59, 2.761, -5.501], [0.002, 9.198, -4.882], [-3.18, 9.208, -4.872], [1.59, 6.439, -4.883], [-1.592, 6.439, -4.882], [3.186, 3.685, -4.882], [-0.001, 3.684, -4.882], [0.0, 9.204, -2.917], [-3.188, 9.204, -2.917], [1.594, 6.443, -2.917], [-1.594, 6.443, -2.917], [3.188, 3.682, -2.917], [0.0, 3.682, -2.917], [1.594, 8.284, -2.277], [-1.594, 8.284, -2.277], [3.188, 5.522, -2.277], [0.0, 5.522, -2.277], [0.0, 0.0, -2.277], [1.594, 2.761, -2.277], [1.594, 8.284, -0.32], [-1.594, 8.284, -0.32], [3.188, 5.522, -0.32], [0.0, 5.522, -0.32], [0.0, 0.0, -0.32], [1.594, 2.761, -0.32], [0.0, 9.204, 0.32], [-3.188, 9.204, 0.32], [1.594, 6.443, 0.32], [-1.594, 6.443, 0.32], [3.188, 3.682, 0.32], [0.0, 3.682, 0.32], [0.0, 9.204, 2.277], [-3.188, 9.204, 2.277], [1.594, 6.443, 2.277], [-1.594, 6.443, 2.277], [3.188, 3.682, 2.277], [0.0, 3.682, 2.277], [1.594, 8.284, 2.917], [-1.594, 8.284, 2.917], [3.188, 5.522, 2.917], [0.0, 5.522, 2.917], [0.0, 0.0, 2.917], [1.594, 2.761, 2.917], [1.595, 8.291, 4.873], [-1.592, 8.287, 4.878], [3.189, 5.525, 4.87], [-0.001, 5.528, 4.872], [0.003, 0.001, 4.871], [1.595, 2.76, 4.874], [0.002, 9.209, 5.511], [-3.19, 9.202, 5.51], [1.595, 6.447, 5.501], [-1.594, 6.444, 5.51], [3.19, 3.684, 5.5], [-0.001, 3.685, 5.5], [1.591, 6.456, 7.454], [3.194, 3.678, 7.453], [0.003, 3.692, 7.453], [-0.003, 9.211, 7.475], [-1.591, 6.45, 7.474], [-3.189, 9.195, 7.475], [1.595, 2.766, 8.063], [-1.589, 8.286, 8.091], [0.012, 5.529, 8.088], [3.182, 5.523, 8.08], [1.594, 8.285, 8.106], [4.771, 2.767, 8.122], [1.552, 2.732, 10.006], [-1.569, 2.785, 10.019], [-0.016, 5.517, 10.05], [-3.186, 5.585, 10.074], [-1.571, 8.288, 10.072], [-4.76, 8.264, 10.109], [-3.176, 9.21, 10.618], [-1.571, 6.446, 10.644], [0.0, 3.683, 10.624], [3.151, 3.695, 10.685], [-0.001, 9.206, 10.72], [1.605, 6.457, 10.696], [2.732, 3.686, 12.743], [-2.814, 9.156, 12.778], [1.803, 6.497, 12.792], [-1.375, 6.472, 12.842], [-0.106, 3.711, 12.843], [0.21, 9.258, 12.956], [-0.102, 1.284, 14.582], [-2.868, 7.393, 15.021], [0.027, 7.012, 15.232], [-1.797, 10.05, 15.302], [0.283, 3.91, 15.589], [0.697, 1.114, 17.219], [-1.934, 5.111, 16.933], [2.778, 4.955, 16.625], [0.316, 9.224, 17.1], [0.05, 3.61, 18.511], [-2.129, 7.698, 18.498], [3.02, 2.484, 18.334], [0.586, 6.608, 18.31], [2.556, 5.0, 19.781], [0.196, 9.122, 19.937], [0.511, 1.006, 20.064], [-1.971, 5.155, 19.991], [-0.014, 3.528, 21.45], [-2.37, 7.613, 21.522], [2.897, 2.424, 21.234], [0.498, 6.548, 21.339], [0.281, 0.902, 22.954], [-2.133, 5.02, 23.046], [2.431, 4.922, 22.759], [0.038, 9.018, 22.841]]}, "structure_relaxed_in_r2scan": {"lattice_angstrom": [[4.783, 2.761, 0.0], [-4.783, 8.284, 0.0], [-2.543, -0.715, 40.429]], "species": ["Sb", "Sb", "Ag", "Ag", "Ag", "Ag", "Ag", "Ag", "Ag", "Sb", "Sb", "Ga", "Ga", "Ga", "Ga", "Ga", "N", "N", "N", "Ga", "N", "N", "N", "Ga", "Ga", "Ga", "Ga", "Ga", "Ga", "N", "N", "N", "N", "N", "N", "Ga", "Ga", "Ga", "Ga", "Ga", "Ga", "N", "N", "N", "N", "N", "N", "Ga", "Ga", "Ga", "Ga", "Ga", "Ga", "N", "N", "N", "N", "N", "N", "Ga", "Ga", "Ga", "Ga", "Ga", "Ga", "N", "N", "N", "N", "N", "N", "Ga", "Ga", "Ga", "Ga", "Ga", "Ga", "N", "N", "N", "N", "N", "N", "Ga", "Ga", "Ga", "Ga", "Ga", "Ga", "N", "N", "N", "N", "N", "N", "Ga", "Ga", "Ga", "Ga", "Ga", "Ga", "N", "N", "N", "N", "N", "N", "Ga", "Ga", "Ga", "Ga", "Ga", "Ga", "N", "N", "N", "N", "N", "N", "Sb", "Ag", "Sb", "Ag", "Ag", "Ag", "Ag", "Sb", "Ag", "Ag", "Sb", "Ag", "Ag", "Ag", "Ag", "Ag", "Ag", "Sb", "Sb", "Ag", "Ag", "Ag", "Ag", "Sb", "Sb", "Ag", "Ag", "Ag", "Ag", "Ag", "Ag"], "cartesian_positions_angstrom": [[0.564, 0.349, -16.125], [-1.845, 4.438, -15.952], [2.386, 4.196, -15.825], [0.025, 8.208, -15.818], [-0.25, 5.375, -13.51], [-2.452, 6.863, -14.562], [0.006, 2.767, -14.618], [2.571, 1.467, -14.349], [0.115, 0.092, -13.291], [2.198, 4.094, -12.979], [-0.147, 8.135, -12.99], [1.636, 2.787, -10.696], [-1.552, 8.307, -10.693], [1.519, 8.282, -10.657], [3.151, 5.453, -10.664], [0.022, 0.014, -10.749], [1.632, 0.941, -10.089], [-1.625, 6.422, -10.126], [-0.034, 3.663, -10.122], [-0.029, 5.502, -10.838], [1.558, 6.421, -10.102], [3.228, 3.658, -9.956], [0.002, 9.248, -9.961], [1.602, 0.925, -8.105], [-1.603, 6.434, -8.126], [-0.013, 3.676, -8.126], [1.58, 6.433, -8.111], [3.205, 3.672, -8.041], [0.001, 9.223, -8.042], [-0.011, 5.515, -7.493], [1.581, 2.763, -7.468], [-1.598, 8.27, -7.47], [0.023, 0.012, -7.424], [3.179, 5.531, -7.468], [1.598, 8.27, -7.471], [1.598, 8.277, -5.507], [-1.598, 8.277, -5.505], [3.185, 5.528, -5.506], [-0.004, 5.52, -5.518], [0.008, 0.004, -5.481], [1.587, 2.761, -5.505], [0.001, 9.199, -4.879], [-3.18, 9.208, -4.868], [1.588, 6.439, -4.88], [-1.594, 6.438, -4.879], [3.185, 3.684, -4.878], [-0.003, 3.684, -4.879], [0.0, 9.204, -2.917], [-3.188, 9.204, -2.917], [1.594, 6.443, -2.917], [-1.594, 6.443, -2.917], [3.188, 3.682, -2.917], [0.0, 3.682, -2.917], [1.594, 8.284, -2.277], [-1.594, 8.284, -2.277], [3.188, 5.522, -2.277], [0.0, 5.522, -2.277], [0.0, 0.0, -2.277], [1.594, 2.761, -2.277], [1.594, 8.284, -0.32], [-1.594, 8.284, -0.32], [3.188, 5.522, -0.32], [0.0, 5.522, -0.32], [0.0, 0.0, -0.32], [1.594, 2.761, -0.32], [0.0, 9.204, 0.32], [-3.188, 9.204, 0.32], [1.594, 6.443, 0.32], [-1.594, 6.443, 0.32], [3.188, 3.682, 0.32], [0.0, 3.682, 0.32], [0.0, 9.204, 2.277], [-3.188, 9.204, 2.277], [1.594, 6.443, 2.277], [-1.594, 6.443, 2.277], [3.188, 3.682, 2.277], [0.0, 3.682, 2.277], [1.594, 8.284, 2.917], [-1.594, 8.284, 2.917], [3.188, 5.522, 2.917], [0.0, 5.522, 2.917], [0.0, 0.0, 2.917], [1.594, 2.761, 2.917], [1.596, 8.29, 4.872], [-1.592, 8.286, 4.878], [3.189, 5.525, 4.869], [-0.001, 5.526, 4.871], [0.003, 0.001, 4.87], [1.594, 2.759, 4.874], [0.004, 9.21, 5.507], [-3.189, 9.202, 5.508], [1.596, 6.447, 5.498], [-1.592, 6.444, 5.508], [3.191, 3.684, 5.497], [0.0, 3.685, 5.5], [1.592, 6.458, 7.449], [3.196, 3.678, 7.448], [0.004, 3.692, 7.452], [0.0, 9.213, 7.468], [-1.588, 6.451, 7.471], [-3.188, 9.194, 7.471], [1.598, 2.766, 8.059], [-1.585, 8.288, 8.084], [0.016, 5.53, 8.088], [3.182, 5.523, 8.079], [1.596, 8.287, 8.102], [4.772, 2.768, 8.121], [1.556, 2.726, 10.0], [-1.58, 2.781, 10.016], [-0.018, 5.526, 10.052], [-3.184, 5.591, 10.07], [-1.565, 8.291, 10.064], [-4.759, 8.266, 10.11], [-3.173, 9.209, 10.614], [-1.571, 6.456, 10.637], [-0.001, 3.681, 10.603], [3.146, 3.691, 10.701], [0.004, 9.212, 10.722], [1.608, 6.463, 10.71], [2.685, 3.676, 12.756], [-2.784, 9.014, 12.75], [1.851, 6.564, 12.804], [-1.383, 6.419, 12.846], [-0.106, 3.691, 12.788], [0.234, 9.262, 12.968], [-0.044, 1.281, 14.533], [-2.806, 7.442, 15.088], [0.078, 6.957, 15.218], [-1.801, 10.124, 15.25], [0.188, 3.933, 15.527], [0.728, 1.074, 17.183], [-2.005, 5.099, 16.889], [2.746, 4.912, 16.543], [0.238, 9.186, 17.093], [0.053, 3.592, 18.482], [-2.133, 7.69, 18.556], [3.045, 2.527, 18.361], [0.599, 6.615, 18.329], [2.569, 5.005, 19.826], [0.164, 9.123, 19.971], [0.467, 0.977, 20.085], [-2.011, 5.138, 20.032], [-0.053, 3.513, 21.435], [-2.401, 7.612, 21.553], [2.843, 2.395, 21.327], [0.454, 6.531, 21.438], [0.349, 0.952, 23.034], [-2.106, 5.043, 23.085], [2.486, 4.957, 22.872], [0.076, 9.056, 22.952]]}}, {"contact_face": "(100)", "contact_strains_percent": [6.3, 3.9], "area_angstrom2": 35.2, "formula": "Ag21Ga36N36Sb7", "electron_barrier_eV": 2.48, "hole_barrier_eV": 0.68, "interface_energy_J_per_m2": 1.41, "rough_electron_barrier_at_the_opposite_face_eV": 0.63, "k_mesh": [6, 4, 1], "largest_force_eV_per_angstrom": 0.044, "relaxation_settled": true, "thickest_mixed_layer_angstrom": 0.0, "contact_atoms": 28, "contact_atoms_over_3.6_angstrom_from_the_semiconductors": 20, "structure_from_the_learned_potential": {"lattice_angstrom": [[4.783, 2.761, 0.0], [-3.188, 5.523, 0.0], [-0.358, -1.774, 39.787]], "species": ["Sb", "Ag", "Ag", "Ag", "Ag", "Ag", "Sb", "Ag", "Ga", "Ga", "Ga", "Ga", "N", "N", "N", "N", "Ga", "Ga", "Ga", "Ga", "N", "N", "N", "N", "Ga", "Ga", "Ga", "Ga", "N", "N", "N", "N", "Ga", "Ga", "Ga", "Ga", "N", "N", "N", "N", "Ga", "Ga", "Ga", "Ga", "N", "N", "N", "N", "Ga", "Ga", "Ga", "Ga", "N", "N", "N", "N", "Ga", "Ga", "Ga", "Ga", "N", "N", "N", "N", "Ga", "Ga", "Ga", "Ga", "N", "N", "N", "N", "Ga", "Ga", "Ga", "Ga", "N", "N", "N", "N", "Sb", "Ag", "Ag", "Ag", "Sb", "Ag", "Ag", "Ag", "Ag", "Ag", "Ag", "Sb", "Ag", "Ag", "Ag", "Sb", "Ag", "Ag", "Ag", "Sb"], "cartesian_positions_angstrom": [[3.878, 3.724, -15.624], [1.842, 6.326, -15.647], [-1.133, 6.551, -15.44], [0.011, 3.74, -15.475], [-1.897, 4.666, -13.218], [0.458, 1.989, -13.157], [1.009, 5.036, -13.156], [3.252, 2.557, -13.123], [0.007, 0.022, -10.817], [1.6, 2.72, -10.778], [0.008, 5.51, -10.673], [3.172, 5.529, -10.571], [-1.583, 6.421, -10.063], [3.175, 3.678, -10.079], [1.59, 6.474, -10.041], [0.011, 3.653, -10.054], [-1.596, 6.435, -8.1], [1.59, 6.458, -8.072], [3.186, 3.671, -8.092], [0.011, 3.672, -8.073], [3.186, 5.518, -7.479], [0.0, 5.516, -7.472], [1.599, 2.75, -7.469], [-0.002, 0.008, -7.464], [-1.594, 2.76, -5.503], [-0.0, 5.522, -5.502], [0.0, 0.003, -5.499], [1.597, 2.758, -5.502], [1.594, 6.442, -4.881], [-1.594, 6.441, -4.877], [3.188, 3.682, -4.878], [0.0, 3.679, -4.882], [1.594, 6.443, -2.917], [-1.594, 6.443, -2.917], [3.188, 3.682, -2.917], [0.0, 3.682, -2.917], [-1.594, 2.761, -2.277], [0.0, 5.522, -2.277], [0.0, 0.0, -2.277], [1.594, 2.761, -2.277], [-1.594, 2.761, -0.32], [0.0, 5.522, -0.32], [0.0, 0.0, -0.32], [1.594, 2.761, -0.32], [1.594, 6.443, 0.32], [-1.594, 6.443, 0.32], [3.188, 3.682, 0.32], [0.0, 3.682, 0.32], [1.594, 6.443, 2.277], [-1.594, 6.443, 2.277], [3.188, 3.682, 2.277], [0.0, 3.682, 2.277], [-1.594, 2.761, 2.917], [0.0, 5.522, 2.917], [0.0, 0.0, 2.917], [1.594, 2.761, 2.917], [-1.595, 2.763, 4.876], [0.001, 5.526, 4.876], [0.001, 0.002, 4.879], [1.596, 2.763, 4.876], [1.594, 6.444, 5.505], [-1.593, 6.446, 5.507], [3.188, 3.684, 5.504], [0.0, 3.683, 5.498], [0.002, 3.686, 7.456], [3.191, 3.685, 7.471], [1.595, 6.448, 7.472], [1.59, 0.921, 7.475], [4.779, 2.763, 8.083], [-1.585, 2.77, 8.086], [1.587, 2.769, 8.091], [0.0, 5.517, 8.093], [3.158, 5.509, 10.05], [1.627, 2.747, 10.059], [-0.0, 5.563, 10.063], [4.783, 2.766, 10.07], [3.19, 3.69, 10.632], [1.599, 6.446, 10.632], [1.588, 0.921, 10.633], [-0.002, 3.683, 10.709], [0.027, 3.686, 12.815], [3.2, 3.744, 12.834], [1.652, 6.44, 12.83], [1.619, 0.964, 12.83], [3.243, 1.868, 15.012], [-1.673, 4.678, 15.05], [-0.009, 1.722, 15.08], [1.8, 4.738, 15.13], [1.718, 6.549, 17.391], [3.26, 3.692, 17.408], [-1.55, 6.481, 17.371], [-0.016, 3.669, 17.227], [1.665, 4.724, 19.629], [-1.563, 4.722, 19.644], [0.025, 1.846, 19.592], [0.135, 7.403, 19.682], [1.869, 6.548, 21.983], [3.256, 3.794, 21.879], [-1.657, 6.606, 22.024], [-0.005, 3.66, 21.867]]}, "structure_relaxed_in_r2scan": {"lattice_angstrom": [[4.783, 2.761, 0.0], [-3.188, 5.523, 0.0], [-0.399, -1.878, 39.959]], "species": ["Sb", "Ag", "Ag", "Ag", "Ag", "Ag", "Sb", "Ag", "Ga", "Ga", "Ga", "Ga", "N", "N", "N", "N", "Ga", "Ga", "Ga", "Ga", "N", "N", "N", "N", "Ga", "Ga", "Ga", "Ga", "N", "N", "N", "N", "Ga", "Ga", "Ga", "Ga", "N", "N", "N", "N", "Ga", "Ga", "Ga", "Ga", "N", "N", "N", "N", "Ga", "Ga", "Ga", "Ga", "N", "N", "N", "N", "Ga", "Ga", "Ga", "Ga", "N", "N", "N", "N", "Ga", "Ga", "Ga", "Ga", "N", "N", "N", "N", "Ga", "Ga", "Ga", "Ga", "N", "N", "N", "N", "Sb", "Ag", "Ag", "Ag", "Sb", "Ag", "Ag", "Ag", "Ag", "Ag", "Ag", "Sb", "Ag", "Ag", "Ag", "Sb", "Ag", "Ag", "Ag", "Sb"], "cartesian_positions_angstrom": [[3.887, 3.848, -15.596], [1.81, 6.501, -15.751], [-1.116, 6.663, -15.394], [-0.024, 3.879, -15.502], [-2.026, 4.857, -13.25], [0.418, 2.118, -13.126], [0.964, 5.216, -13.244], [3.181, 2.713, -13.073], [0.004, -0.018, -10.84], [1.586, 2.671, -10.836], [0.01, 5.471, -10.692], [3.186, 5.469, -10.522], [-1.582, 6.376, -10.067], [3.175, 3.619, -10.065], [1.596, 6.427, -10.055], [0.018, 3.63, -10.056], [-1.589, 6.409, -8.116], [1.595, 6.434, -8.085], [3.19, 3.636, -8.094], [0.023, 3.655, -8.083], [3.194, 5.495, -7.48], [0.008, 5.498, -7.466], [1.602, 2.723, -7.462], [0.006, -0.019, -7.46], [-1.593, 2.746, -5.51], [0.002, 5.508, -5.504], [0.003, -0.012, -5.501], [1.597, 2.743, -5.502], [1.598, 6.43, -4.88], [-1.59, 6.428, -4.875], [3.19, 3.669, -4.879], [0.002, 3.667, -4.88], [1.594, 6.443, -2.917], [-1.594, 6.443, -2.917], [3.188, 3.682, -2.917], [0.0, 3.682, -2.917], [-1.594, 2.761, -2.277], [0.0, 5.522, -2.277], [0.0, 0.0, -2.277], [1.594, 2.761, -2.277], [-1.594, 2.761, -0.32], [0.0, 5.522, -0.32], [0.0, 0.0, -0.32], [1.594, 2.761, -0.32], [1.594, 6.443, 0.32], [-1.594, 6.443, 0.32], [3.188, 3.682, 0.32], [0.0, 3.682, 0.32], [1.594, 6.443, 2.277], [-1.594, 6.443, 2.277], [3.188, 3.682, 2.277], [0.0, 3.682, 2.277], [-1.594, 2.761, 2.917], [0.0, 5.522, 2.917], [0.0, 0.0, 2.917], [1.594, 2.761, 2.917], [-1.598, 2.76, 4.875], [-0.002, 5.523, 4.875], [-0.002, -0.0, 4.877], [1.592, 2.76, 4.875], [1.592, 6.442, 5.5], [-1.595, 6.444, 5.501], [3.185, 3.682, 5.5], [-0.002, 3.682, 5.495], [-0.001, 3.684, 7.451], [3.19, 3.682, 7.462], [1.593, 6.448, 7.463], [1.588, 0.919, 7.464], [4.779, 2.762, 8.079], [-1.59, 2.766, 8.078], [1.586, 2.766, 8.084], [-0.002, 5.517, 8.086], [3.147, 5.502, 10.035], [1.624, 2.742, 10.046], [-0.006, 5.564, 10.05], [4.778, 2.762, 10.063], [3.185, 3.683, 10.633], [1.592, 6.445, 10.633], [1.586, 0.92, 10.637], [-0.009, 3.68, 10.687], [-0.001, 3.676, 12.784], [3.23, 3.744, 12.826], [1.679, 6.465, 12.824], [1.658, 0.986, 12.827], [3.272, 1.886, 14.996], [-1.62, 4.626, 15.079], [-0.031, 1.799, 15.093], [1.749, 4.714, 15.136], [1.703, 6.586, 17.442], [3.287, 3.676, 17.436], [-1.532, 6.512, 17.399], [0.011, 3.693, 17.264], [1.7, 4.752, 19.748], [-1.561, 4.706, 19.72], [-0.004, 1.837, 19.682], [0.105, 7.406, 19.717], [1.877, 6.644, 22.137], [3.278, 3.711, 22.046], [-1.643, 6.594, 22.2], [0.01, 3.654, 21.902]]}}], "run_times": ["structure search with the learned potential PET-MAD, 2 runs (100 to 150 atoms): 469 to 672 s each on 16 vCPUs (Intel Xeon).", "r²SCAN relaxation in our DFT code, 2 runs (100 to 150 atoms): 72 to 162 s each on 16 vCPUs (AMD EPYC).", "r²SCAN single point in our DFT code (150 atoms): 983 s on 16 vCPUs (AMD EPYC).", "r²SCAN single point in our DFT code (100 atoms): 100 s on 16 vCPUs (AMD EPYC)."]}